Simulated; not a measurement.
{"formula": "CdIn2Se4", "space_group": "I-42m", "property": "relaxed structure and formation energy", "method": {"name": "r²SCAN+rVV10", "program": "dft"}, "notes": ["A learned potential took the relaxation's first steps, and DFT finished it. No distortion of lower symmetry was looked for, except any that an order of spins or orbitals brings, so the crystal may be unstable against one.", "The hull is built from a list of measured and predicted phases of these elements, in the same method. Most of those were relaxed by a learned potential and then loosely by DFT, which in a few left the potential's cell as it was.", "A label such as In1 counts that element's sites, in the structure's order.", "The formation energy is relative to hcp Cd, fcc In and trigonal Se.", "The gap in r²SCAN+rVV10 is typically 20 to 30% too narrow, by our tests."], "values": {"formation_energy_eV_per_atom": -0.711, "energy_above_hull_meV_per_atom": 0, "cohesive_energy_eV_per_atom": 3.2, "band_gap_eV": 1.27, "gap_is_direct": true, "least_direct_gap_eV": 1.27, "density_g_per_cm3": 5.48, "volume_Å3_per_atom": 28.46, "magnetic_order": "none", "dimensions_of_bonding": 3, "is_polar": false, "nearest_neighbours_Å": {"In–Se": 2.6, "Cd–Se": 2.65}, "neighbours": {"Cd": "4 Se at 2.65 Å [CdSe₄ tetrahedron, angles 106 to 119°]", "In1": "4 Se at 2.60 Å [InSe₄ tetrahedron, angles 104 to 120°]", "In2": "4 Se at 2.60 Å [InSe₄ tetrahedron, angles 105 to 112°]", "Se1": "2 In at 2.60 Å and 1 Cd at 2.65 Å", "Se2": "2 In at 2.60 Å and 1 Cd at 2.65 Å"}, "lowest_mixture_of_other_formulas": [{"formula": "In2Se3", "space_group": "I4_1/amd", "share_of_atoms": 0.714, "formation_energy_eV_per_atom": -0.674, "structure_is_by_analogy": true}, {"formula": "CdSe", "space_group": "P6_3mc", "share_of_atoms": 0.286, "formation_energy_eV_per_atom": -0.726, "structure_is_from": "the Materials Project"}], "energy_above_that_mixture_meV_per_atom": -22}, "measured": ["Measured on CdIn2Se4 (α, P-42m): band gap 1.55 eV (indirect, photoconductivity).", "Measured on CdIn2Se4 (α, P-42m): band gap 1.61 eV (83 K, indirect, photoconductivity).", "Measured on CdIn2Se4 (phase not stated): band gap 1.55 eV (298 K).", "Measured on CdIn2Se4 (tetragonal pseudocubic, P-42m): density 5.54 g/cm³.", "Measured on CdIn2Se4 (P-42m): density 5.54 g/cm³ (direct experimental density, not x-ray).", "Measured on CdIn2Se4 (α, P-42m): smallest direct gap 1.73 eV (absorption edge).", "Measured on CdIn2Se4 (P-42m): smallest direct gap 1.72 eV (photocurrent spectral response in a photoelectrochemical cell)."], "structure": {"cell": {"a": 5.793, "c": 23.742}, "sites": [["Cd", "4e", 0, 0, 0.1259], ["In", "4c", 0, 0.5, 0], ["In", "4d", 0, 0.5, 0.25], ["Se", "8i", 0.222, 0.222, 0.317], ["Se", "8i", 0.2256, 0.2256, 0.5672]], "relaxed_in": "r²SCAN+rVV10", "before_relaxation": {"source": "a calculated one from the Materials Cloud three-dimensional crystals database, as copied in the data set Massive Atomic Diversity", "space_group": "I-42m", "cell": {"a": 5.774, "c": 23.537}, "sites": [["Cd", "4e", 0, 0, 0.1261], ["In", "4c", 0, 0.5, 0], ["In", "4d", 0, 0.5, 0.25], ["Se", "8i", 0.2191, 0.2191, 0.3181], ["Se", "8i", 0.2232, 0.2232, 0.5683]]}}, "notes_on_the_results": {"notes": ["Through its 4 Se, Cd shares corners with 8 In. Through its 4 Se, each In shares corners with 4 Cd and 4 In (In–Se–In 104°).", "Another structure of this formula, one from the Materials Project in space group I-4, lies 3 meV per atom below the crystal, which counts as a tie, and has nearly the same volume.", "No moments survive from a start with parallel spins.", "The band gap is direct, at Γ."], "on_the_method": {"known_error": "On compounds with a large volume per atom in our tests, it missed measured formation enthalpies by 0.06 eV per atom and volumes by 1.7% on average. Its competing phases and elements may have used any of our builds. Put on one zero, their energies agreed within 0.13 meV per atom in nine of ten, but about one magnetic run in fifty ended in another state."}}, "run_times": {"relaxation_and_ground_state": ["r²SCAN+rVV10 single point, 2 runs (14 atoms): 27 s (100 k-points) and 32 s (25 k-points, spin-polarised) on 4 vCPUs (Intel Xeon).", "r²SCAN+rVV10 relaxation (14 atoms, 25 k-points, 5 steps): 30 s on 4 vCPUs (Intel Xeon).", "r²SCAN+rVV10 single point with band energies (14 atoms, 25 k-points, bands at 39 k-points): 12 s on 16 vCPUs (AMD EPYC).", "r²SCAN+rVV10 single point with band energies (14 atoms, 25 k-points, bands at 3 k-points): 13 s on 4 vCPUs (Intel Xeon).", "Together these used 10 vCPU-minutes."]}}